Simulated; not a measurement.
{"formula": "BaSm2PtO5", "space_group": "P4/mbm", "property": "quasiparticle band gap", "method": {"name": "G₀W₀ from r²SCAN, without phonons or spin–orbit coupling, but for the values that name the coupling", "program": "our DFT code", "known_error": "In our tests on nine compounds of Fe, Co, Ni, Ru or Pt without moments, whose gaps are under 3 eV, G₀W₀ from r²SCAN missed the measured gap by 0.25 eV on average, and was usually too wide."}, "notes": ["The 4f electrons of Sm are held in the core, so this is the gap between the other bands, and any 4f level inside it is missed. There is no harder PAW file with that core, so every run has the usual one for Sm.", "Spin–orbit coupling on Pt can narrow the gap by tenths of an eV or more where its p or d states form a band edge, above all a degenerate one.", "Excitons absorb light below this gap: by some tens of meV in a covalent semiconductor, by up to several tenths of an eV in an oxide, and by 1 to 4 eV where molecular ions or separate groups, such as NO₂⁻ or VO₄³⁻, hold them.", "Our DFT code gives the quasiparticle levels, and our own scripts extrapolate them in plane waves and k-points and interpolate them onto a denser mesh of k-points.", "The remaining notes are on the crystal's structure and ground state.", "Sm is calculated as trivalent, with its 4f electrons held in the core, so their moment and levels are left out. Its PAW file is pslibrary's, regenerated with an added f projector that was set by agreement with VASP.", "Sm's empty 4f level may really lie below the conduction band, and narrow the gap.", "The ground state's values with spin–orbit coupling are our DFT code's without it, plus the changes that VASP finds in r²SCAN, since our DFT code can't add it with our PAW files that hold 4f electrons in the core."], "caution": "Some of these results are doubtful; see the notes after them.", "structure": {"cell": {"a": 6.683, "c": 5.915}, "sites": [["Ba", "2a", 0, 0, 0], ["Sm", "4h", 0.1734, 0.6734, 0.5], ["Pt", "2d", 0, 0.5, 0], ["O", "2b", 0, 0, 0.5], ["O", "8k", 0.3603, 0.8603, 0.256]], "relaxed_in": "r²SCAN", "starting_structure": "a measured one from the Crystallography Open Database"}, "values": {"band_gap_eV": 4.16, "gap_type": "indirect", "valence_top_at": "Z", "conduction_bottom_at": "M", "least_direct_gap_eV": 4.25, "least_direct_gap_at": "M", "numerical_error_eV": 0.09, "quasiparticle_weight_at_valence_top": 0.77, "quasiparticle_weight_at_conduction_bottom": 0.83, "gap_between_the_same_states_in_r²SCAN_eV": 2.94, "gap_between_the_same_states_with_bare_exchange_eV": 11.6, "band_gap_with_spin_orbit_eV": 4.02, "least_direct_gap_with_spin_orbit_eV": 4.1}, "ground_state": {"method": "r²SCAN", "program": "our DFT code", "energy_above_hull_meV_per_atom": 0, "band_gap_eV": 2.94, "band_gap_with_spin_orbit_eV": 2.8, "magnetic_order_without_4f_moments": "none"}, "notes_on_the_results": {"notes": ["On 32 k-points, with the screening and the empty bands cut off at 100 eV, G₀W₀'s gap is an unconverged 3.67 eV. Extrapolating the mesh, from 16 and 32 points, changes that by 0.00 eV. Extrapolating the basis, by runs with harder PAW files and cutoffs of up to 260 eV on a coarser mesh, and by a remainder that is fitted to higher cutoffs in small cells, changes it by +0.49 eV. The numerical error is about ±0.09 eV, mostly from the basis.", "The gap with spin–orbit coupling is G₀W₀'s, less the 0.14 eV that the coupling takes from the gap in VASP's r²SCAN on this structure. That is only an estimate, and may be too wide, since VASP's band edges weren't searched for. The least direct gap with it is estimated in the same way. The coupling can't be added in our DFT code, since our PAW files with 4f electrons in the core are only scalar-relativistic.", "The remaining notes are on the crystal's structure and ground state.", "The ground state's band edges weren't searched for again with spin–orbit coupling, so its gap with that may be too wide."]}, "run_times": {"this_property": ["Our DFT code, G₀W₀@r²SCAN quasiparticle energies with their ground state, 4 runs (18 atoms): from 20 s (2 k-points, 680 bands, 100 eV screening cutoff) to 2.0 min (16 k-points, 680 bands, 100 eV screening cutoff) on 4 vCPUs (Intel Xeon), summing to 4.6 min.", "Our DFT code, G₀W₀@r²SCAN quasiparticle energies with their ground state, 2 runs (18 atoms): 39 s (32 k-points, 680 bands, 100 eV screening cutoff) and 73 s (2 k-points, 2,595 bands, 260 eV screening cutoff) on 16 vCPUs (Intel Xeon).", "Our DFT code, r²SCAN single point with band energies (18 atoms, 36 k-points, bands at 5 k-points): 16 s on 4 vCPUs (Intel Xeon).", "Together these used 49 vCPU-minutes."]}}